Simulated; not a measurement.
{"what": "The least recoil energy that knocks SiH off a surface, as in sputtering and in the ion step of plasma atomic layer etching", "surface": "Si(111), with one H on each top Si atom", "kick": "It's given to the group SiH, led by its Si, 25° from the outward normal, towards one azimuth that was drawn at random from those with no atom straight ahead.", "series": "Other records change the material, its ending, the modifier, its coverage, the kicked atoms or the angle.", "method": "Born–Oppenheimer molecular dynamics in plane-wave PAW DFT, with r²SCAN in VASP, a cutoff of 400 eV and no dipole correction. It has a shifted 2×2 mesh, Gaussian smearing of 0.08 eV, whose free energy it follows, and the PAW files H and Si.", "search": "The kicked atoms are given one common velocity, and the rest start still, at 0 K. Velocity Verlet moves them on VASP's forces, with no thermostat and a time step that keeps each move under about 0.1 Å. As bonds stretch, the electrons are solved again from spin-polarised starts, and a lower state is taken. A trial near the threshold then goes back to about where that state became the lower. The energy that it still gains is added to the outward motion of the kicked atoms and their ligands. A trial ends once the leading atom has turned back, or has come clear, with whatever it carries, by 2.5 Å more than the covalent radii's sum and at least 4 Å, or by 0.8 Å less once it's over the whole slab and pulled by under 0.2 eV/Å. One that does neither in 1.6 ps or 700 steps, or that nears the slab's next image, counts as not leaving. One that is clear counts as leaving if it has energy to spare. That is its kinetic energy along the normal, less the binding that remains and the numerical drift of the total energy, of which a hot molecule, or one with atoms that weren't kicked, is charged only its rise's share. The binding comes from the slab and the fragment calculated apart, each neutral and as it stands. Kicks are tried until one that takes it off and one that doesn't lie within 6%. That assumes that a stronger kick never does less, which can fail where the atom runs into others or can take them with it. Where that seemed likely, a weaker kick was tried too.", "limits": "This is one site and one direction, and counts only the first flight. What leaves is taken to be neutral, and the electrons stay in their lowest state that was found. Their total spin is free to change, which a real flight may be too quick for, and would then cost more. There are no vibrations, which would spread the threshold, and no spin–orbit coupling, which would lower it for a heavy open-shell atom. It isn't the ion energy at which sputtering begins, since an ion passes on only part of its energy, and that has to be turned outwards.", "check_against_measurements": "Three thresholds in r²SCAN were checked against electron-beam damage. A threshold's largest part is the energy to free an atom, which was checked by 24 elements' cohesive energies, without zero-point or spin–orbit terms. In r²SCAN those are a mean of 0.36 eV (6%) off, and the differences between elements 0.51 eV (25%), of which 94% have the right sign. The three thresholds meet the marks that were set beforehand, but those differences miss theirs, of 20%, so a comparison between elemental solids is rough. Si's own cohesive energy is 4.67 eV, 0.2% over its sublimation enthalpy at 298 K (CODATA, 1989). Its bonds to other elements weren't checked.", "slab": "H₁₈Si₅₄, over 115 Å². The slab was cut from the bulk crystal, with 3 bilayers and an H-capped back. The lowest bilayer and its H are held. Its lattice is r²SCAN+rVV10's, from our DFT code. Its free atoms were relaxed in r²SCAN in VASP, to a largest force of 0.03 eV/Å.", "threshold_in_r²SCAN": {"eV": 9.77, "between_eV": [9.507, 10.03], "found": "as the middle of those two kicks, to within 2.7%", "the_Si_leaves_just_above_it_as": "SiH", "ratio_to_the_frozen_removal_energy": 1.41}, "the_kicked_atoms": {"about": "In r²SCAN, before the kick. Bonds are judged by distance, up to 1.25 times the covalent radii's sum, but none is counted between a compound's cations, and only one for an H on a non-metal. Bader's charges scatter by about 0.1 e between like atoms, and divide a bond between the host's own atoms unreliably.", "kicked_mass_Da": 29.1, "depth_of_the_Si_under_the_highest_atom_Å": 1.5, "bonds_to_the_rest_Å": {"Si–Si": [2.35, 2.35, 2.35]}, "bonds_within_the_group_Å": {"Si–H": [1.5]}, "Bader_charges_e": {"the_kicked_Si": 0.66, "the_whole_group": 0.05, "mean_of_the_atoms_that_hold_it": {"Si": -0.03}}, "the_slab's_gap_on_these_k_points_eV": 1.46}, "frozen_removal_energy": {"about": "The energy to take the kicked atoms far away with every atom frozen, theirs and the slab's, as single points on the r²SCAN structure. The slab and the free atoms are each neutral, and each the lowest that a few starting spins led to. The other methods start from r²SCAN's electronic states, and only rVV10 has long-range dispersion. Nothing relaxes, so it's more than a desorption energy.", "eV": {"r²SCAN": 6.95, "r²SCAN+rVV10": 7.11, "PBEsol": 6.85, "RPBE": 6.1, "HSE06": 7.1}, "the_methods": "agree that it costs energy", "spread_eV": 1.01, "spread_%_of_r²SCAN's": 14.5, "moments_in_r²SCAN_μB": {"free SiH": 1, "the slab that is left": 0.0}, "note": "A level of the slab's is partly filled, by the smearing or at only some k-points, so its moment isn't an isolated vacancy's."}, "trials_in_r²SCAN": [{"kick_eV": 9.507, "outcome": "the Si turned back", "after_fs": 167, "steps_calculated": 109, "highest_rise_of_the_group's_centre_Å": 3.43, "gained_by_changes_of_spin_state_eV": 0.02, "drift_of_the_total_energy_%_of_the_kick": 0.0}, {"kick_eV": 10.03, "outcome": "SiH leaves", "after_fs": 165, "steps_calculated": 120, "highest_rise_of_the_group's_centre_Å": 4.72, "kinetic_energy_along_the_normal_eV": 0.28, "binding_that_remains_eV": 0.05, "spare_eV": 0.24, "gained_by_changes_of_spin_state_eV": 0.01, "drift_of_the_total_energy_%_of_the_kick": -0.4}, {"kick_eV": 11.07, "outcome": "SiH leaves", "after_fs": 111, "steps_calculated": 94, "highest_rise_of_the_group's_centre_Å": 4.73, "kinetic_energy_along_the_normal_eV": 1.51, "binding_that_remains_eV": 0.05, "spare_eV": 1.47, "gained_by_changes_of_spin_state_eV": 0.01, "drift_of_the_total_energy_%_of_the_kick": -0.1}], "the_slowest_flight_that_left": {"about": "In r²SCAN, after the kick of 10.03 eV. The rise, the kinetic energy and the pull are along the normal, for the centre of mass of the kicked atoms with any ligands that hung on them, less any that have broken away. Their moment is that within the PAW spheres, which hold only part of it.", "columns": ["fs", "rise_Å", "kinetic_energy_eV", "the_cell's_potential_energy_eV", "pull_back_eV_per_Å", "moment_μB"], "rows": [[7.88, 0.57, 7.17, 1.33, 3.49, 0.0], [15.02, 1.03, 5.24, 3.43, 4.66, 0.0], [24.85, 1.54, 3.1, 5.54, 3.32, 0.07], [37.5, 2.04, 1.96, 6.57, 1.53, 0.03], [52.21, 2.52, 1.3, 6.72, 1.3, 0.06], [71.81, 3.03, 0.87, 7.47, 0.39, 0.23], [93.36, 3.52, 0.68, 7.59, 0.47, 0.25], [119.26, 4.02, 0.45, 7.45, 0.38, 0.26], [149.94, 4.5, 0.31, 7.25, 0.19, 0.28]], "hardest_pull_eV_per_Å": 4.68, "at_a_rise_of_Å": 1.1, "as_SiH_comes_clear": {"angle_from_the_normal_deg": 66, "kinetic_energy_of_its_sideways_motion_eV": 1.33, "kinetic_energy_of_its_rotation_and_vibration_eV": 0.13, "kinetic_energy_of_the_slab_eV": 0.8, "largest_move_of_an_atom_of_the_slab_Å": 0.31}}, "tests_of_the_method": {"The frozen removal energy in r²SCAN on a Γ-centred 3×3 mesh": {"eV": 6.95, "difference_eV": 0.0, "difference_%": -0.1}}, "structure": {"about": "In Å, with atoms counted from 0.", "cell": [[11.531, 0.0, 0.0], [-5.766, 9.986, 0.0], [0.0, 0.0, 24.0]], "symbols": ["Si", "Si", "Si", "Si", "Si", "Si", "Si", "Si", "Si", "Si", "Si", "Si", "Si", "Si", "Si", "Si", "Si", "Si", "Si", "Si", "Si", "Si", "Si", "Si", "Si", "Si", "Si", "Si", "Si", "Si", "Si", "Si", "Si", "Si", "Si", "Si", "Si", "Si", "Si", "Si", "Si", "Si", "Si", "Si", "Si", "Si", "Si", "Si", "Si", "Si", "Si", "Si", "Si", "Si", "H", "H", "H", "H", "H", "H", "H", "H", "H", "H", "H", "H", "H", "H", "H", "H", "H", "H"], "positions": [[1.922, 7.767, 3.496], [5.766, 1.11, 3.496], [3.844, 4.438, 3.496], [5.766, 7.767, 3.496], [9.609, 1.11, 3.496], [7.687, 4.438, 3.496], [-1.922, 7.767, 3.496], [1.922, 1.11, 3.496], [0.0, 4.438, 3.496], [0.0, 6.658, 4.28], [3.844, 0.0, 4.28], [1.922, 3.329, 4.28], [3.844, 6.658, 4.28], [7.687, 0.0, 4.28], [5.766, 3.329, 4.28], [-3.844, 6.658, 4.28], [0.0, 0.0, 4.28], [-1.922, 3.329, 4.28], [3.843, 6.658, 6.629], [7.687, 0.0, 6.629], [5.765, 3.329, 6.629], [-3.844, 6.657, 6.629], [-5.766, 9.986, 6.629], [-1.922, 3.329, 6.629], [0.0, 6.657, 6.629], [3.844, 0.0, 6.629], [1.922, 3.329, 6.629], [1.922, 5.548, 7.415], [0.0, 8.876, 7.415], [3.844, 2.219, 7.416], [5.765, 5.548, 7.415], [3.843, 8.877, 7.416], [7.687, 2.219, 7.415], [-1.922, 5.548, 7.416], [-3.844, 8.877, 7.415], [0.0, 2.219, 7.415], [5.765, 5.548, 9.766], [3.844, 8.877, 9.767], [7.687, 2.219, 9.766], [-1.922, 5.548, 9.767], [-3.844, 8.877, 9.766], [0.0, 2.219, 9.766], [1.922, 5.548, 9.767], [0.0, 8.876, 9.766], [3.844, 2.219, 9.767], [3.844, 4.438, 10.528], [1.922, 7.767, 10.528], [5.765, 1.109, 10.528], [7.686, 4.438, 10.528], [5.765, 7.767, 10.528], [9.609, 1.11, 10.528], [0.0, 4.438, 10.528], [-1.922, 7.767, 10.528], [1.921, 1.11, 10.528], [1.922, 7.767, 2.0], [5.766, 1.11, 2.0], [3.844, 4.438, 2.0], [5.766, 7.767, 2.0], [9.609, 1.11, 2.0], [7.687, 4.438, 2.0], [-1.922, 7.767, 2.0], [1.922, 1.11, 2.0], [0.0, 4.438, 2.0], [3.844, 4.439, 12.024], [1.921, 7.767, 12.024], [5.766, 1.108, 12.023], [7.685, 4.438, 12.023], [5.766, 7.766, 12.023], [9.609, 1.11, 12.024], [0.0, 4.437, 12.024], [-1.922, 7.768, 12.024], [1.921, 1.11, 12.024]], "held_atoms": [0, 1, 2, 3, 4, 5, 6, 7, 8, 9, 10, 11, 12, 13, 14, 15, 16, 17, 54, 55, 56, 57, 58, 59, 60, 61, 62], "kicked_atoms": [45, 63], "direction_of_the_kick": [-0.422, 0.025, 0.906], "moves_of_over_0.2_Å_by_the_end_of_the_trial_at_10.03_eV": {"Si 36": [-0.09, -0.18, -0.11], "Si 42": [-0.26, 0.15, -0.09], "Si 44": [0.11, 0.13, -0.16], "Si 45": [-4.54, 0.41, 4.77], "Si 51": [-0.06, 0.0, 0.2], "H 63": [-4.31, -1.1, 3.1], "H 67": [-0.09, -0.24, -0.01], "H 69": [0.1, 0.15, 0.19], "H 71": [0.17, 0.13, 0.0]}}, "run_times": ["r²SCAN relaxation in VASP (72 atoms): 165 s on 32 vCPUs (AMD EPYC).", "single point in VASP (r²SCAN), 6 runs (70 to 72 atoms): 54 to 438 s each on 32 vCPUs (AMD EPYC, Intel Xeon).", "single points of a free atom or molecule in VASP, in several spin states (r²SCAN), 3 runs (2 atoms): 42 to 58 s each on 16 vCPUs (AMD EPYC, Intel Xeon).", "a leg of a r²SCAN trajectory in VASP, 7 runs (72 atoms): 1,836 to 4,567 s each on 32 vCPUs (AMD EPYC).", "single points in VASP (r²SCAN, r²SCAN+rVV10, PBEsol, RPBE), 2 runs (70 to 72 atoms): 117 to 123 s each on 32 vCPUs (AMD EPYC).", "single points of a free atom or molecule in VASP, in several spin states (r²SCAN, r²SCAN+rVV10, PBEsol, RPBE) (2 atoms): 55 s on 16 vCPUs (AMD EPYC).", "r²SCAN single point in VASP, with Bader's charges by critic2 (72 atoms): 97 s on 32 vCPUs (AMD EPYC).", "single points in VASP (r²SCAN, HSE06), 2 runs (70 to 72 atoms): 644 to 662 s each on 32 vCPUs (AMD EPYC).", "single points of a free atom or molecule in VASP, in several spin states (r²SCAN, HSE06) (2 atoms): 51 s on 16 vCPUs (AMD EPYC)."]}